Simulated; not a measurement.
{"formula": "KAgUS3", "space_group": "Cmcm", "property": "refractive index and optical absorption", "method": {"name": "r²SCAN+rVV10 by independent particles, moved to HSE06's gap, without excitons, local fields, phonons or spin–orbit coupling", "program": "dft", "known_error": "We have no test on magnets, and in our tests on 54 other crystals with direct gaps over 1.2 eV, it missed the refractive index measured below the gap by 3% on average."}, "notes": ["Spin–orbit coupling, which is left out, splits a partly filled f shell, and may change the gap and this spectrum markedly.", "The onsets share the error of HSE06's gap. We have no test on such magnets, and in our tests on four magnetic dioxides of actinides HSE06 missed the measured gap by 0.3 eV on average.", "Coordinates of k are in the reciprocal axes of the conventional cell.", "The remaining notes are on the crystal's structure and ground state.", "A partly filled 5f shell has several states in r²SCAN, and a calculation can end in one that is up to 0.1 eV per atom above the lowest, with another gap and another ranking of the magnetic orders.", "The ground state's moments on uranium are the spins alone, without the orbital moments that spin–orbit coupling brings. The real moments on uranium, and their order, may be quite different, or they may vanish.", "r²SCAN puts the filled 5f levels of uranium too high and the empty ones too low, so the real gap may be much wider than r²SCAN's.", "With spin–orbit coupling a gap in r²SCAN+rVV10 is usually too narrow, so it needn't be nearer the real one than the gap without.", "r²SCAN+rVV10 can choose the wrong magnetic order, or give one to a crystal that really has none."], "caution": "Some of these results are doubtful; see the notes after them.", "structure": {"cell": {"a": 4.076, "b": 13.784, "c": 10.495}, "sites": [["K", "4c", 0, 0.2591, 0.25], ["Ag", "4c", 0, 0.5466, 0.25], ["U", "4a", 0, 0, 0], ["S", "4c", 0, 0.9364, 0.25], ["S", "8f", 0, 0.3701, 0.5423]], "relaxed_in": "r²SCAN+rVV10", "starting_structure": "a calculated one from the Open Quantum Materials Database"}, "values": {"refractive_index_at_long_wavelengths": 2.32, "electronic_permittivity": 5.39, "refractive_index_at_589_nm": 2.51, "refractive_index_at_589_nm_by_polarisation": {"along a": 2.62, "along b": 2.21, "along c": 2.67}, "birefringence_at_long_wavelengths": 0.294, "birefringence_at_589_nm": 0.465, "abbe_number": null, "onset_of_direct_absorption_at_1_per_μm_eV": 2.45, "onset_above_band_gap_eV": 0.23, "onset_of_direct_absorption_at_10_per_μm_eV": 2.6, "direct_absorption_at_589_nm_per_μm": 0, "efficiency_of_an_ideal_solar_cell_0.5_μm_thick_by_direct_absorption_percent": 12.3}, "ground_state": {"method": "r²SCAN+rVV10", "program": "dft", "energy_above_hull_meV_per_atom": 0, "magnetic_order": "ferromagnetic", "kind_of_order_is_decided_in_this_method": false}, "notes_on_the_results": {"notes": ["Every transition is moved up by 1.85 eV, which makes the least direct gap 2.38 eV, as in HSE06. The band gap in HSE06 is 2.22 eV, and without phonons nothing is absorbed between the two.", "The transition across r²SCAN+rVV10's least direct gap, at the zone-boundary point k = (0.5, 0.5, 0), is forbidden or nearly so: its Kane energy 2|p|²/m is under 0.01 eV. No transition at that point up to 3.0 eV higher has a mean Kane energy of 1 eV.", "Some polarisation reaches 1 per μm at 2.44 eV, and at 2.62 eV all of them do, a spread of 0.18 eV. By axis, it is first reached at 2.46 eV along a, 2.62 eV along b and 2.44 eV along c.", "Up to 9 eV, the mean ε₂, smoothed by 0.1 eV, has peaks of 2.7 at 2.8 eV, 6.3 at 6.8 eV and 5.7 at 7.7 eV.", "The mean index rises by 0.3930 from 656 to 486 nm, for an Abbe number of 3.8, which doesn't count, since the crystal absorbs at or near those wavelengths.", "Sunlight (AM1.5G) offers 10.3 mA/cm² above the band gap of 2.22 eV, of which a film 500 nm thick on a mirror, with no reflection at its front, absorbs 7.0 by direct transitions. With only the radiative loss of a perfect absorber with that gap, a film's efficiency would be 12.3%. That is as uncertain as the absorption near the edge.", "The shift exceeds the gap that it corrects, so the strength of the absorption near the edge is uncertain. Where that absorption is strong, the index is uncertain too, even at long wavelengths. In a magnet one shift for all transitions is crude, and those within an ion's own shell, which colour many such crystals, are missing. With uranium, spin–orbit coupling could lower the edge by anything from almost nothing to about 1.2 eV, and no value from this spectrum is corrected for that. If p, d or f levels of uranium form a band edge, spin–orbit coupling mixes them, which can brighten a weak or forbidden transition, though not one that parity forbids, and can shrink the spread between polarisations. r²SCAN+rVV10 misplaces the f levels of uranium, so the transitions from or to them are unreliable.", "The remaining notes are on the crystal's structure and ground state.", "The magnetic order is undecided, since the lowest states are too close to rank with confidence."]}, "run_times": {"this_property": ["HSE06 single point with band energies, 2 runs (12 atoms, 24 k-points, bands at 4 k-points, spin-polarised): 6.4 to 13 min each on 16 vCPUs.", "PBEsol+U single point, 2 runs (12 atoms, 12 k-points, spin-polarised): 18 to 35 s each on 4 vCPUs (Intel Xeon).", "PBEsol+U search for the lowest filling of the orbitals (12 atoms, 12 k-points, spin-polarised, light settings): 3.5 min on 4 vCPUs (Intel Xeon).", "r²SCAN+rVV10 single point with independent-particle optics, 2 runs (12 atoms, 144 k-points, spin-polarised): 2.4 min (1 k-point for the optics, 43 empty bands) and 8.7 min (79 empty bands, k·p interpolation between the k-points) on 16 vCPUs.", "Together these used 8.4 vCPU-hours."]}}